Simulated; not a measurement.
{"series": "Responses to fields and strains: AlN with 16 X on cation sites and 8 Ta on cation sites, in a cell of 48 formula units, stress-free", "what_changes": "the element X", "about": "These values are gathered from the members' own records, and the series may have further members that aren't given here. A pair of members is compared in the methods that have both. The methods disagree on it if two put it in opposite orders, each by more than any stated margin, and it's otherwise too close to tell if one is within that margin. Signs are counted likewise. A percentage is null where the mean size is within the margin. Agreement between methods doesn't show that they're right.", "quantities": [{"quantity": "the wurtzite phase's static permittivity along c", "methods_and_checks": ["DFT, for one domain at 0 K, from structures that the learned potential PET-MAD proposed. Each functional has its own relaxations. Against measurements, the static permittivity of stress-free cells in r²SCAN+rVV10 had errors of −35 to +15% (9 values) in AlN and its alloys."], "members": [{"member": "Mg", "r²SCAN+rVV10": 13.02, "r²SCAN": 12.66, "PBEsol": 14.65, "HSE06": 12.84}, {"member": "Ca", "r²SCAN+rVV10": 13.16, "r²SCAN": 13.14, "PBEsol": 14.38, "LDA": 15.05, "HSE06": 13.0}, {"member": "Zn", "note": "Its own record lists a doubt. The wurtzite phase's ions don't respond linearly to strains of ±0.5% in r²SCAN+rVV10, so its linear values may hold only for much smaller ones.", "r²SCAN+rVV10": 25.56, "r²SCAN": 14.95, "PBEsol": 20.88, "LDA": 18.82, "HSE06": 14.37}], "agreement": {"margin": 0.05, "all methods": {"on_each_member's_sign": {"agree": 3, "disagree": 0}, "on_each_pair's_order": {"agree": 2, "disagree": 1}}, "r²SCAN against r²SCAN+rVV10": {"on_each_member's_sign": {"agree": 3, "disagree": 0}, "on_each_pair's_order": {"agree": 3, "disagree": 0}, "mean_difference": -3.66, "mean_absolute_difference_as_percent_of_the_mean_size": 21.2, "mean_absolute_difference_in_changes_between_members_as_percent_of_their_mean_size": 84.4}, "PBEsol against r²SCAN+rVV10": {"on_each_member's_sign": {"agree": 3, "disagree": 0}, "on_each_pair's_order": {"agree": 2, "disagree": 1}, "mean_difference": -0.61, "mean_absolute_difference_as_percent_of_the_mean_size": 14.6, "mean_absolute_difference_in_changes_between_members_as_percent_of_their_mean_size": 50.3}, "HSE06 against r²SCAN+rVV10": {"on_each_member's_sign": {"agree": 3, "disagree": 0}, "on_each_pair's_order": {"agree": 3, "disagree": 0}, "mean_difference": -3.84, "mean_absolute_difference_as_percent_of_the_mean_size": 22.3, "mean_absolute_difference_in_changes_between_members_as_percent_of_their_mean_size": 88.0}, "LDA against r²SCAN+rVV10": {"on_each_member's_sign": {"agree": 2, "disagree": 0}, "on_each_pair's_order": {"agree": 1, "disagree": 0}, "mean_difference": -2.42, "mean_absolute_difference_as_percent_of_the_mean_size": 22.3, "mean_absolute_difference_in_changes_between_members_as_percent_of_their_mean_size": 69.6}}}, {"quantity": "the wurtzite phase's e33, in C/m²", "methods_and_checks": ["DFT, for one domain at 0 K, from structures that the learned potential PET-MAD proposed. Each functional has its own relaxations. Against measurements, the constants e of stress-free cells in r²SCAN+rVV10 had errors of −13 to +24% (14 values) in AlN and its alloys."], "members": [{"member": "Mg", "r²SCAN+rVV10": 3.06, "r²SCAN": 2.78, "PBEsol": 3.41, "HSE06": 2.96}, {"member": "Ca", "r²SCAN+rVV10": 2.1, "r²SCAN": 1.97, "PBEsol": 2.27, "LDA": 2.84, "HSE06": 1.97}, {"member": "Zn", "note": "Its own record lists a doubt. The wurtzite phase's ions don't respond linearly to strains of ±0.5% in r²SCAN+rVV10, so its linear values may hold only for much smaller ones.", "r²SCAN+rVV10": 3.0, "r²SCAN": 2.43, "PBEsol": 2.3, "LDA": 2.52, "HSE06": 2.28}], "agreement": {"margin": 0.015, "all methods": {"on_each_member's_sign": {"agree": 3, "disagree": 0}, "on_each_pair's_order": {"agree": 2, "disagree": 1}}, "r²SCAN against r²SCAN+rVV10": {"on_each_member's_sign": {"agree": 3, "disagree": 0}, "on_each_pair's_order": {"agree": 3, "disagree": 0}, "mean_difference": -0.327, "mean_absolute_difference_as_percent_of_the_mean_size": 12.0, "mean_absolute_difference_in_changes_between_members_as_percent_of_their_mean_size": 45.8}, "PBEsol against r²SCAN+rVV10": {"on_each_member's_sign": {"agree": 3, "disagree": 0}, "on_each_pair's_order": {"agree": 3, "disagree": 0}, "mean_difference": -0.06, "mean_absolute_difference_as_percent_of_the_mean_size": 15.0, "mean_absolute_difference_in_changes_between_members_as_percent_of_their_mean_size": 109.4}, "HSE06 against r²SCAN+rVV10": {"on_each_member's_sign": {"agree": 3, "disagree": 0}, "on_each_pair's_order": {"agree": 3, "disagree": 0}, "mean_difference": -0.317, "mean_absolute_difference_as_percent_of_the_mean_size": 11.6, "mean_absolute_difference_in_changes_between_members_as_percent_of_their_mean_size": 64.6}, "LDA against r²SCAN+rVV10": {"on_each_member's_sign": {"agree": 2, "disagree": 0}, "on_each_pair's_order": {"agree": 0, "disagree": 1}, "mean_difference": 0.13, "mean_absolute_difference_as_percent_of_the_mean_size": 23.9, "mean_absolute_difference_in_changes_between_members_as_percent_of_their_mean_size": 135.6}}}, {"quantity": "the wurtzite phase's d33 with its plane clamped, in pm/V", "methods_and_checks": ["DFT, for one domain at 0 K, from structures that the learned potential PET-MAD proposed. Each functional has its own relaxations. Against measurements, the constants d of stress-free cells in r²SCAN+rVV10 had errors of −22 to +28% (9 values) in AlN and its alloys."], "members": [{"member": "Mg", "note": "Its own record lists a doubt. The wurtzite phase's softest strain has a modulus of 67 GPa in r²SCAN+rVV10, 76 GPa in r²SCAN, 41 GPa in PBEsol and 69 GPa in HSE06, so the constants d that involve it are uncertain.", "r²SCAN+rVV10": 21.69, "r²SCAN": 18.3, "PBEsol": 30.65, "HSE06": 21.16}, {"member": "Ca", "note": "Its own record lists a doubt. The wurtzite phase's softest strain has a modulus of 40 GPa in r²SCAN+rVV10, 43 GPa in r²SCAN, 33 GPa in PBEsol, 19 GPa in LDA and 42 GPa in HSE06, so the constants d that involve it are uncertain.", "r²SCAN+rVV10": 15.38, "r²SCAN": 14.53, "PBEsol": 19.1, "LDA": 30.08, "HSE06": 15.1}, {"member": "Zn", "note": "Its own record lists a doubt. The wurtzite phase's ions don't respond linearly to strains of ±0.5% in r²SCAN+rVV10, so its linear values may hold only for much smaller ones.", "r²SCAN+rVV10": 13.21, "r²SCAN": 11.94, "PBEsol": 10.74, "LDA": 11.52, "HSE06": 11.3}], "agreement": {"margin": 0.05, "all methods": {"on_each_member's_sign": {"agree": 3, "disagree": 0}, "on_each_pair's_order": {"agree": 3, "disagree": 0}}, "r²SCAN against r²SCAN+rVV10": {"on_each_member's_sign": {"agree": 3, "disagree": 0}, "on_each_pair's_order": {"agree": 3, "disagree": 0}, "mean_difference": -1.84, "mean_absolute_difference_as_percent_of_the_mean_size": 11.0, "mean_absolute_difference_in_changes_between_members_as_percent_of_their_mean_size": 30.0}, "PBEsol against r²SCAN+rVV10": {"on_each_member's_sign": {"agree": 3, "disagree": 0}, "on_each_pair's_order": {"agree": 3, "disagree": 0}, "mean_difference": 3.4, "mean_absolute_difference_as_percent_of_the_mean_size": 30.1, "mean_absolute_difference_in_changes_between_members_as_percent_of_their_mean_size": 134.8}, "HSE06 against r²SCAN+rVV10": {"on_each_member's_sign": {"agree": 3, "disagree": 0}, "on_each_pair's_order": {"agree": 3, "disagree": 0}, "mean_difference": -0.907, "mean_absolute_difference_as_percent_of_the_mean_size": 5.4, "mean_absolute_difference_in_changes_between_members_as_percent_of_their_mean_size": 19.2}, "LDA against r²SCAN+rVV10": {"on_each_member's_sign": {"agree": 2, "disagree": 0}, "on_each_pair's_order": {"agree": 1, "disagree": 0}, "mean_difference": 6.5, "mean_absolute_difference_as_percent_of_the_mean_size": 57.3, "mean_absolute_difference_in_changes_between_members_as_percent_of_their_mean_size": 755.3}}}, {"quantity": "the wurtzite phase's thickness coupling kt², in %", "methods_and_checks": ["DFT, for one domain at 0 K, from structures that the learned potential PET-MAD proposed. Each functional has its own relaxations. Against measurements, the coupling of stress-free cells in r²SCAN+rVV10 had errors of −4 to +94% (7 values) in AlN and its alloys."], "members": [{"member": "Mg", "r²SCAN+rVV10": 36.5, "r²SCAN": 31.2, "PBEsol": 44.6, "HSE06": 35.5}, {"member": "Ca", "r²SCAN+rVV10": 21.7, "r²SCAN": 19.8, "PBEsol": 25.4, "LDA": 39.0, "HSE06": 20.5}, {"member": "Zn", "note": "Its own record lists a doubt. The wurtzite phase's ions don't respond linearly to strains of ±0.5% in r²SCAN+rVV10, so its linear values may hold only for much smaller ones.", "r²SCAN+rVV10": 14.9, "r²SCAN": 18.0, "PBEsol": 11.8, "LDA": 14.9, "HSE06": 16.8}], "agreement": {"margin": 0.15, "all methods": {"on_each_member's_sign": {"agree": 3, "disagree": 0}, "on_each_pair's_order": {"agree": 3, "disagree": 0}}, "r²SCAN against r²SCAN+rVV10": {"on_each_member's_sign": {"agree": 3, "disagree": 0}, "on_each_pair's_order": {"agree": 3, "disagree": 0}, "mean_difference": -1.37, "mean_absolute_difference_as_percent_of_the_mean_size": 14.1, "mean_absolute_difference_in_changes_between_members_as_percent_of_their_mean_size": 38.9}, "PBEsol against r²SCAN+rVV10": {"on_each_member's_sign": {"agree": 3, "disagree": 0}, "on_each_pair's_order": {"agree": 3, "disagree": 0}, "mean_difference": 2.9, "mean_absolute_difference_as_percent_of_the_mean_size": 20.4, "mean_absolute_difference_in_changes_between_members_as_percent_of_their_mean_size": 51.9}, "HSE06 against r²SCAN+rVV10": {"on_each_member's_sign": {"agree": 3, "disagree": 0}, "on_each_pair's_order": {"agree": 3, "disagree": 0}, "mean_difference": -0.1, "mean_absolute_difference_as_percent_of_the_mean_size": 5.6, "mean_absolute_difference_in_changes_between_members_as_percent_of_their_mean_size": 14.4}, "LDA against r²SCAN+rVV10": {"on_each_member's_sign": {"agree": 2, "disagree": 0}, "on_each_pair's_order": {"agree": 1, "disagree": 0}, "mean_difference": 8.65, "mean_absolute_difference_as_percent_of_the_mean_size": 47.3, "mean_absolute_difference_in_changes_between_members_as_percent_of_their_mean_size": 254.4}}}, {"quantity": "the wurtzite phase's C33, in GPa", "methods_and_checks": ["DFT, for one domain at 0 K, from structures that the learned potential PET-MAD proposed. Each functional has its own relaxations. Against measurements, the stiffness of stress-free cells in r²SCAN+rVV10 had errors of −16 to +14% (19 values) in AlN and its alloys."], "members": [{"member": "Mg", "r²SCAN+rVV10": 141.0, "r²SCAN": 152.0, "PBEsol": 111.0, "HSE06": 140.0}, {"member": "Ca", "r²SCAN+rVV10": 136.0, "r²SCAN": 136.0, "PBEsol": 119.0, "LDA": 94.0, "HSE06": 131.0}, {"member": "Zn", "note": "Its own record lists a doubt. The wurtzite phase's ions don't respond linearly to strains of ±0.5% in r²SCAN+rVV10, so its linear values may hold only for much smaller ones.", "r²SCAN+rVV10": 227.0, "r²SCAN": 204.0, "PBEsol": 214.0, "LDA": 219.0, "HSE06": 202.0}], "agreement": {"margin": 1.5, "all methods": {"on_each_member's_sign": {"agree": 3, "disagree": 0}, "on_each_pair's_order": {"agree": 2, "disagree": 1}}, "r²SCAN against r²SCAN+rVV10": {"on_each_member's_sign": {"agree": 3, "disagree": 0}, "on_each_pair's_order": {"agree": 3, "disagree": 0}, "mean_difference": -4.0, "mean_absolute_difference_as_percent_of_the_mean_size": 6.7, "mean_absolute_difference_in_changes_between_members_as_percent_of_their_mean_size": 37.4}, "PBEsol against r²SCAN+rVV10": {"on_each_member's_sign": {"agree": 3, "disagree": 0}, "on_each_pair's_order": {"agree": 2, "disagree": 1}, "mean_difference": -20.0, "mean_absolute_difference_as_percent_of_the_mean_size": 11.9, "mean_absolute_difference_in_changes_between_members_as_percent_of_their_mean_size": 18.7}, "HSE06 against r²SCAN+rVV10": {"on_each_member's_sign": {"agree": 3, "disagree": 0}, "on_each_pair's_order": {"agree": 3, "disagree": 0}, "mean_difference": -10.3, "mean_absolute_difference_as_percent_of_the_mean_size": 6.2, "mean_absolute_difference_in_changes_between_members_as_percent_of_their_mean_size": 26.4}, "LDA against r²SCAN+rVV10": {"on_each_member's_sign": {"agree": 2, "disagree": 0}, "on_each_pair's_order": {"agree": 1, "disagree": 0}, "mean_difference": -25.0, "mean_absolute_difference_as_percent_of_the_mean_size": 13.8, "mean_absolute_difference_in_changes_between_members_as_percent_of_their_mean_size": 37.4}}}]}